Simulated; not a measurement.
{"formula": "Ru5ZnSi4", "space_group": "P4/mmm", "property": "plasma frequency and Fermi velocity", "method": {"name": "r²SCAN", "program": "The DFT code and BoltzTraP2 26.3.1", "known_error": "In our tests on 28 metals, its plasma frequencies missed the measured ones by 13% in the median and were mostly too high, most of all in the magnets Fe and FeSn, at 1.7 and 2.6 times the measured."}, "notes": ["BoltzTraP2 interpolated the bands from 2640 irreducible k-points. The sums over the Fermi surface are at 300 K, without spin–orbit coupling. The plasma frequency is Drude's, unscreened. All electrons are taken to have one mean free path λ, which isn't calculated. Correlations that make electrons heavier are left out."], "structure": {"cell": {"a": 2.914, "c": 14.791}, "sites": [["Ru", "1a", 0, 0, 0], ["Ru", "2g", 0, 0, 0.1945], ["Ru", "2g", 0, 0, 0.3877], ["Zn", "1d", 0.5, 0.5, 0.5], ["Si", "2h", 0.5, 0.5, 0.0999], ["Si", "2h", 0.5, 0.5, 0.3013]], "relaxed_in": "r²SCAN", "starting_structure": "a calculated one from the Open Quantum Materials Database"}, "values": {"plasma_frequency_eV": 5.22, "rms_fermi_velocity_1e5_m_per_s": 6.77, "resistivity_times_mean_free_path_1e-16_ohm_m2": 13.9, "lowest_plasma_frequency_eV": 3.05, "highest_plasma_frequency_eV": 6.02, "resistivity_times_mean_free_path_along_best_axis_1e-16_ohm_m2": 10.6, "resistivity_times_mean_free_path_along_worst_axis_1e-16_ohm_m2": 35.9}, "ground_state": {"method": "r²SCAN", "program": "dft", "energy_above_hull_meV_per_atom": 5, "magnetic_order": "none"}, "notes_on_the_results": {"notes": ["The plasma frequency is 6.02 eV in the ab plane and 3.05 along c, with a root mean square of 5.22. On their own k-mesh, these sums have 0.29 states per eV and atom at the Fermi level.", "The resistivity times λ is 10.6 × 10⁻¹⁶ Ω m² in the ab plane and 35.9 along c, with a harmonic mean of 13.9."]}, "run_times": {"this_property": ["r²SCAN single point with band energies (10 atoms, 392 k-points, bands at 77 k-points): 15 s on 4 vCPUs (AMD EPYC).", "r²SCAN single point with band energies, 9 runs (10 atoms, 392 k-points): from 9 s (bands at 162 k-points) to 33 s (bands at 1,320 k-points) on 16 vCPUs (AMD EPYC), summing to 2.5 min.", "BoltzTraP2, band interpolation and Boltzmann transport, 5 runs (10 atoms, 9 bands): from 10 s (77 irreducible k-points) to 65 s (2,640 irreducible k-points) on 4 vCPUs (Intel Xeon), summing to 2.0 min.", "Together these used 49 vCPU-minutes."]}}